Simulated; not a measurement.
{"formula": "Be2B", "space_group": "Fm-3m", "property": "relaxed structure and ground state", "method": {"name": "r²SCAN0", "program": "dft", "in_general": "The crystal is relaxed with density functional theory in a plane-wave PAW code, using r²SCAN0, a hybrid of r²SCAN with a quarter of exact exchange, with spin. DFT starts from a learned potential's guess (PET-MAD or PET-OMat) where that lies near the starting structure, and from the starting structure too where the guess goes far. A few collinear magnetic orders are tried wherever a moment survives, and the relaxation keeps the starting symmetry unless such an order lowers it. All this is at 0 K, for perfectly ordered crystals, without zero-point energy, spin–orbit coupling, a Hubbard U or long-range dispersion forces. Here r²SCAN relaxes each crystal first and searches its magnetic orders. r²SCAN0 then relaxes it again on a coarser k-mesh, and its energy is corrected to the usual mesh by the change that r²SCAN shows between the two. In HSE06, where we tested it, that leaves an error of about 2 meV per atom in an insulator, and up to 20 in a metal. Where both functionals give a crystal no moments and a gap of over 0.15 eV, and r²SCAN shows that the coarser mesh displaces its structure, that is corrected in the same way."}, "notes": ["r²SCAN0 began from r²SCAN's result, and ran on a coarser k-mesh. Its energy is corrected to the usual mesh by the change that r²SCAN shows between the two, which in a metal leaves it uncertain by 5 to 20 meV per atom."], "values": {"volume_Å3_per_atom": 7.91, "density_g_per_cm3": 2.02, "formation_energy_eV_per_atom": 0.119, "band_gap_eV": 0.0, "magnetic_order": "none"}, "structure": {"cell": {"a": 4.561}, "sites": [["Be", "8c", 0.25, 0.25, 0.25], ["B", "4a", 0, 0, 0]], "relaxed_in": "r²SCAN0", "starting_structure": "a measured one from the Crystallography Open Database", "before_relaxation": {"space_group": "Fm-3m", "cell": {"a": 4.67}, "sites": [["Be", "8c", 0.25, 0.25, 0.25], ["B", "4a", 0, 0, 0]]}}, "measured": ["Measured at an unlisted temperature: a = 4.670 Å (Wyckoff, Crystal Structures, volume 1, 1963; COD 9009052). The relaxed volume is 6.8% smaller."], "notes_on_the_results": {"notes": ["Relaxed Be₂B: space group Fm-3m, 3 atoms in the primitive cell, 7.91 Å³ per atom, 2.02 g/cm³", "Neighbours: Be has 4 B at 1.98 Å and 6 Be at 2.28 Å [BeB₄ tetrahedron]. B has 8 Be at 1.98 Å [BBe₈ cube].", "Formation energy: 0.119 eV per atom, from hcp Be (space group P6_3/mmc) and α-rhombohedral B (space group R-3m).", "Magnetism: no moments.", "r²SCAN had relaxed the crystal to 7.96 Å³ per atom.", "Band gap (r²SCAN0): none, so it is a metal."]}, "run_times": {"this_calculation": ["r²SCAN single point, 5 runs (3 atoms): from 1 s (11×11×11 k-mesh, light settings) to 2 s (21×21×21 k-mesh) on 4 vCPUs, summing to 8 s.", "r²SCAN relaxation, 2 runs (3 atoms, 4 steps): 3 s (12×12×12 k-mesh) and 4 s (21×21×21 k-mesh) on 4 vCPUs.", "r²SCAN0 relaxation (3 atoms, 10×10×10 k-mesh, 4 steps): 18 s on 16 vCPUs (AMD EPYC).", "Together these used 5.8 vCPU-minutes."]}}